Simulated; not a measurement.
{"formula": "RbMgZnCl5", "space_group": "C2/c", "property": "electric field gradients and quadrupole couplings", "method": {"name": "r²SCAN+rVV10", "program": "dft", "known_error": "In our tests on 74 crystals, 83 quadrupole couplings of various elements lay typically 10% from the measured ones, and within 25% four times in five, though small ones can be far off."}, "notes": ["The gradients are for atoms at rest. Vzz is the tensor's principal value of largest size. A coupling is the size of eQVzz/h, for the isotope's tabulated quadrupole moment Q (Stone, IAEA, INDC(NDS)-0833, 2021). A site's number counts its element's sites in the structure's order.", "The remaining notes are on the crystal's structure and ground state.", "The gap of a halide in r²SCAN+rVV10 is typically 25 to 35% too narrow, by our tests."], "values": {"sites": {"Rb": {"Vzz_1e21_V_per_m2": 4.22, "asymmetry": 0.17, "isotope": "87Rb", "quadrupole_coupling_size_MHz": 13.6, "highest_NQR_line_MHz": 6.85}, "Mg": {"Vzz_1e21_V_per_m2": -1.65, "asymmetry": 0.62, "isotope": "25Mg", "quadrupole_coupling_size_MHz": 7.92, "highest_NQR_line_MHz": 2.23}, "Zn": {"Vzz_1e21_V_per_m2": -1.19, "asymmetry": 0.64, "isotope": "67Zn", "quadrupole_coupling_size_MHz": 3.51, "highest_NQR_line_MHz": 0.987}, "Cl1": {"Vzz_1e21_V_per_m2": 8.32, "asymmetry": 0.3, "Vzz_axis": "along c", "isotope": "35Cl", "quadrupole_coupling_size_MHz": 16.4, "highest_NQR_line_MHz": 8.34}, "Cl2": {"Vzz_1e21_V_per_m2": 10.7, "asymmetry": 0.39, "Vzz_axis": "at 13° to its shortest bond (to Zn)", "isotope": "35Cl", "quadrupole_coupling_size_MHz": 21.1, "highest_NQR_line_MHz": 10.8}, "Cl3": {"Vzz_1e21_V_per_m2": 11.6, "asymmetry": 0.23, "Vzz_axis": "towards a neighbouring Zn", "isotope": "35Cl", "quadrupole_coupling_size_MHz": 23.0, "highest_NQR_line_MHz": 11.6}}}, "structure": {"cell": {"a": 8.598, "b": 11.468, "c": 9.04, "beta": 111.7}, "sites": [["Rb", "4e", 0, 0.3462, 0.25], ["Mg", "4a", 0, 0, 0], ["Zn", "4e", 0, 0.6895, 0.25], ["Cl", "4e", 0, 0.0679, 0.25], ["Cl", "8f", 0.1097, 0.2008, 0.6047], ["Cl", "8f", 0.1929, 0.423, 0.9388]], "relaxed_in": "r²SCAN+rVV10", "starting_structure": "a calculated one from the Alexandria database"}, "ground_state": {"method": "r²SCAN+rVV10", "program": "dft", "energy_above_hull_meV_per_atom": 17, "magnetic_order": "none"}, "notes_on_the_results": {"notes": ["By Löwdin's projections, Cl1's p orbital along the axis of Vzz holds 1.86 electrons, and the two across it 1.96 each on average; Cl2's p orbital along the axis of Vzz holds 1.82 electrons, and the two across it 1.95 each on average; Cl3's p orbital along the axis of Vzz holds 1.81 electrons, and the two across it 1.96 each on average. These counts move charge from anions to cations, so they compare only between sites with like neighbours, and to about 0.03 electron. In our tests an imbalance of under 0.2 electron followed the gradient poorly."]}, "run_times": {"this_property": ["r²SCAN+rVV10 single point with electric field gradients (16 atoms, 100 k-points): 26 s on 16 vCPUs (Intel Xeon).", "r²SCAN+rVV10 single point (16 atoms, 100 k-points): 20 s on 16 vCPUs (Intel Xeon).", "Together these used 12 vCPU-minutes."]}}